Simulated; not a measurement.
{"formula": "La(CN2)Cl", "space_group": "P2_1/m", "property": "relaxed structure and formation energy", "method": {"name": "r²SCAN", "program": "dft", "known_error": "On compounds other than oxides and halides in our tests, it missed measured formation enthalpies by 0.06 eV per atom and volumes by 1.6% on average. Its competing phases and elements may have used any of our builds. Put on one zero, their energies agreed within 0.13 meV per atom in nine of ten, but about one magnetic run in fifty ended in another state."}, "notes": ["A learned potential took the relaxation's first steps, and DFT finished it. No distortion of lower symmetry was looked for, except any that an order of spins or orbitals brings, so the crystal may be unstable against one.", "The hull is built from a list of measured and predicted phases of these elements, in the same method. Most of those were relaxed by a learned potential and then loosely by DFT, which in a few left the potential's cell as it was.", "A label such as N1 counts that element's sites, in the structure's order.", "The formation energy is relative to double hcp La, graphite, N₂ molecules and Cl₂ molecules.", "Our list of phases has no other structure of this formula, so none was compared.", "The gap in r²SCAN is typically 20 to 30% too narrow, by our tests."], "structure": {"cell": {"a": 5.338, "b": 4.035, "c": 7.589, "beta": 100.43}, "sites": [["La", "2e", 0.1781, 0.25, 0.236], ["C", "2e", 0.3466, 0.25, 0.8588], ["N", "2e", 0.1225, 0.25, 0.881], ["N", "2e", 0.5676, 0.25, 0.841], ["Cl", "2e", 0.7445, 0.25, 0.4567]], "relaxed_in": "r²SCAN", "before_relaxation": {"source": "a measured one from the Crystallography Open Database", "space_group": "P2_1/m", "cell": {"a": 5.33, "b": 4.03, "c": 7.544, "beta": 100.75}, "sites": [["La", "2e", 0.1757, 0.25, 0.2367], ["C", "2e", 0.3479, 0.25, 0.8588], ["N", "2e", 0.1213, 0.25, 0.8814], ["N", "2e", 0.5671, 0.25, 0.8405], ["Cl", "2e", 0.7442, 0.25, 0.4565]]}}, "values": {"formation_energy_eV_per_atom": -1.47, "energy_above_hull_meV_per_atom": 0, "cohesive_energy_eV_per_atom": 5.95, "band_gap_eV": 3.68, "gap_is_direct": false, "least_direct_gap_eV": 3.93, "density_g_per_cm3": 4.43, "volume_Å3_per_atom": 16.08, "magnetic_order": "none", "dimensions_of_bonding": 3, "is_polar": false, "nearest_neighbours_Å": {"C–N": 1.21, "La–N": 2.56, "La–Cl": 3.05}, "neighbours": {"La": "5 N (2 at 2.56, 2 at 2.63 and 1 at 2.66 Å) and 4 Cl (2 at 3.05, 1 at 3.09 and 1 at 3.18 Å)", "C": "2 N at 1.21 and 1.24 Å (179° apart)", "N1": "1 C at 1.24 Å and 3 La (2 at 2.63 and 1 at 2.66 Å)", "N2": "1 C at 1.21 Å and 2 La at 2.56 Å", "Cl": "4 La (2 at 3.05, 1 at 3.09 and 1 at 3.18 Å)"}, "shortest_distances_of_other_pairs_Å": {"La–C": 3.15}, "lowest_mixture_of_other_formulas": [{"formula": "La2(CN2)3", "space_group": "C2/m", "share_of_atoms": 0.733, "formation_energy_eV_per_atom": -0.923, "structure_is_by_analogy": true}, {"formula": "LaCl3", "space_group": "P6_3/m", "share_of_atoms": 0.267, "formation_energy_eV_per_atom": -2.794, "structure_is_from": "the Materials Project"}], "energy_above_that_mixture_meV_per_atom": -48}, "measured": ["Measured at an unlisted temperature: a = 5.330 Å, b = 4.030 Å, c = 7.544 Å and β = 100.75° (Srinivasan et al., Zeitschrift für anorganische und allgemeine Chemie 631, 479, 2005; COD 1535109). The relaxed volume is 1.0% larger. In the measured cell, the relaxed fractional coordinates put every atom within 0.02 Å of its measured place.", "Measured: volume 15.92 Å³/atom (diffraction)."], "notes_on_the_results": {"notes": ["Through its 5 N and 4 Cl, La shares faces with 2 La, edges with 6 La, and corners with 2 La. That count leaves out C.", "The relaxed crystal is itself among the listed phases, one from the Materials Project, and the Materials Project or the COD lists a sample in its space group.", "No moments survive from a start with parallel spins.", "The band gap is indirect, from a point near k = (0.5, 0.15, 0) to Γ. The least direct gap lies at the zone-boundary point k = (0.5, 0, 0). Here k is in the reciprocal axes of the conventional cell."]}, "run_times": {"relaxation_and_ground_state": ["r²SCAN single point, 2 runs (10 atoms): 12 s (60 k-points, spin-polarised) and 14 s (240 k-points) on 4 vCPUs (AMD EPYC).", "r²SCAN relaxation (10 atoms, 60 k-points, 6 steps): 11 s on 4 vCPUs (AMD EPYC).", "r²SCAN single point with band energies (10 atoms, 60 k-points, bands at 132 k-points): 6 s on 16 vCPUs (AMD EPYC).", "r²SCAN single point with band energies (10 atoms, 60 k-points, bands at 25 k-points): 9 s on 4 vCPUs (AMD EPYC).", "Together these used 4.7 vCPU-minutes."]}}